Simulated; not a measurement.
{"property": "how strain changes a hop's barrier", "host": "4H-SiC", "formula": "SiC", "defect": "an interstitial Na", "symbol": "Na_i", "method": "Plane-wave PAW DFT, in a supercell of 160 sites with one k-point away from Γ, Gaussian smearing of 0.01 eV and no symmetry, at 0 K and without vibrations, dispersion or spin–orbit coupling. The starts are the lowest form and the highest saddle of the lowest path for long-range travel that a search with elastic bands had found in r²SCAN, without strain and with an older build. r²SCAN relaxed the atoms to 0.005 eV/Å without strain, and to 0.01 at each strain of the series. The saddle, to twice those forces, came from a minimum-mode search that tested its curvature and order once but not its ends, and was mostly followed by relaxations across that mode and our own Newton steps along it. HSE06 and PBEsol each moved the atoms again, without strain. Each method has its own lattice and elastic constants, and its cutoff's middle is 450 eV in r²SCAN, 390 eV in HSE06 and 390 eV in PBEsol. Each relaxed cell was searched for lower electronic states. A strained one starts from the unstrained structure and magnetic order, so another form may come lower under strain. Dipoles come from the stress less the perfect supercell's, averaged over the defect's own symmetry. Charged formation energies have Kumagai and Oba's correction, with r²SCAN's static permittivity and its slope in the strain. Their dipoles take the band edge's own slope, in place of the program's estimated offset. A barrier is a plain difference of energies.", "known_error": "This kind missed its check against measurements. The main methods missed five measured migration volumes, all small, by 93% of their mean size on average. Only one was in a host with a gap, germanium, where r²SCAN has the right sign but over twice the size. No saddle's anisotropy was checked. A migration volume can depend on the supercell's size, mostly in oxides and Ge. In r²SCAN a larger supercell changed 13 of 77 migration volumes by over 10% and 0.5 Å³, with a median of 19% among those. Ten of them were among the 32 in oxides, and two among the five in Ge.", "definitions": "Strain and stress are positive in tension. The conventional cell's a lies along x and its b in the plane of x and y, and tensors are listed as xx, yy, zz, yz, xz and xy. The elastic dipole is minus the formation energy's slope in the strain, with the atoms' chemical potentials fixed. The relaxation volume is that energy's slope in the pressure, where 1 Å³ is 6.24 meV/GPa. It's the crystal's change of volume at a fixed number of sites. An atom's listed neighbours are only its nearest, and may leave out bonds that are over about a tenth longer. A charged defect's values depend on where its electrons go, and have the Fermi level tied to the valence band's top unless they name the conduction band. Where a strain splits either edge, dipoles and slopes take its mean. The barrier is the saddle's energy over the lowest form's, which needn't lie beside it, and leaves out the defect's formation. The migration dipole is the saddle's less the mean over the lowest form's orientations, and a positive migration volume means that pressure raises the barrier. Under biaxial strain the crystal is a film on the named plane with a free face, and under uniaxial stress a bar along the named direction with free sides, both by linear elasticity. Slopes are for the printed orientation under each equivalent plane or direction. The series takes at each sign the one that lowers the energy most, as if the defect could turn, and does so for the form and the saddle separately, so it gives the easiest copy of this hop, which needn't be enough for long-range travel. The barrier's slopes hold only while a strain splits the lowest form's orientations by less than kT.", "notes": ["This charge needn't be the stable one at a given Fermi level.", "Without strain, one such path runs only within one plane, or any equivalent one, and the search found none as low that spreads further."], "host_crystal": {"space_group": "P6_3mc", "a_b_c_Å": {"r²SCAN": [3.078, 3.078, 10.077], "HSE06": [3.073, 3.073, 10.056], "PBEsol": [3.078, 3.078, 10.075]}, "volume_per_atom_Å3": {"r²SCAN": 10.33, "HSE06": 10.28, "PBEsol": 10.33}, "bulk_modulus_GPa": {"r²SCAN": 227, "HSE06": 233, "PBEsol": 222}, "elastic_constants_in_r²SCAN_GPa": {"C11": 524, "C12": 108, "C13": 51, "C33": 573, "C44": 172, "C66": 208}, "band_gap_eV": {"r²SCAN": 2.61, "HSE06": 3.15, "PBEsol": 2.12}, "gap_under_pressure_meV_per_GPa": {"r²SCAN": 2.2, "HSE06": 2.4, "PBEsol": 1.1}}, "lowest_form": {"charge": 1, "net_spin_μB": 0, "structure_in_r²SCAN": {"point_group_within_0.1_Å": "3m", "in_words": "One Na lies between the sites, with 3 C at 2.09 Å, 3 Si at 2.19 Å, 3 C at 2.37 Å and 3 Si at 2.47 Å.", "nearest_atoms_Å": ["Na 0.00 0.00 0.00", "C 1.59 0.92 0.98", "C 0.00 -1.84 0.99", "C -1.59 0.92 0.99", "Si 1.68 0.97 -1.00", "Si 0.00 -1.94 -1.00", "Si -1.68 0.97 -1.00", "C 1.54 -0.89 -1.56", "C 0.00 1.78 -1.56", "C -1.54 -0.89 -1.56", "Si 1.60 -0.92 1.64", "Si 0.00 1.84 1.65", "Si -1.60 -0.92 1.65"]}, "Bader_charges_and_volumes_in_r²SCAN": "Na +0.75 e and 4.9 Å³; the perfect host's C -2.89 e and 16.4 Å³; the perfect host's Si +2.89 e and 4.2 Å³", "elastic_dipole_eV": {"r²SCAN": [19.3, 19.3, 10.0, 0.0, 0.0, 0.0], "HSE06": [19.0, 19.0, 9.8, 0.0, 0.0, 0.0], "PBEsol": [18.7, 18.7, 9.5, 0.0, 0.0, 0.0]}, "relaxation_volume_Å3": {"r²SCAN": 11.4, "HSE06": 10.9, "PBEsol": 11.3}, "relaxation_volume_with_the_Fermi_level_at_the_conduction_band_Å3": {"r²SCAN": 11.8, "HSE06": 11.3, "PBEsol": 11.5}}, "saddle": {"charge": 1, "net_spin_μB": 0, "structure_in_r²SCAN": {"point_group_within_0.1_Å": "1", "in_words": "One Na lies between the sites, with 2 C at 1.98 to 2.11 Å, 1 Si at 2.17 Å, 1 Si at 2.36 Å, 2 C at 2.56 to 2.57 Å, 2 Si at 2.57 to 2.62 Å and 1 Si at 2.85 Å. One Si lies between the sites, with 4 C at 1.83 to 1.91 Å, 1 Na at 2.17 Å and 2 Si at 2.41 to 2.42 Å. A site of Si, which in the perfect crystal has 4 neighbours at a mean 1.89 Å, is empty, with 3 C at 1.92 to 2.04 Å and 1 C at 2.73 Å from its middle. The host's other largest moves are C by 0.84 Å.", "nearest_atoms_Å": ["Si 0.15 -0.19 -1.08", "Na -0.30 0.36 0.98", "C 0.14 -1.97 -0.62", "C 1.69 0.73 -0.62", "C -1.46 0.76 -0.73", "C 0.15 -0.17 -2.99", "C 0.17 -0.17 2.83", "Si 0.19 1.69 2.86", "Si 0.14 -2.12 -2.52", "Si 1.83 0.81 -2.51", "C -1.35 2.47 1.98", "Si -1.41 -1.10 2.79", "Si -1.40 2.54 0.05", "Si -2.95 -0.17 0.05"]}, "Bader_charges_and_volumes_in_r²SCAN": "Na +0.78 e and 6.1 Å³; Si +2.91 e and 3.8 Å³", "elastic_dipole_eV": {"r²SCAN": [14.7, 16.6, 31.0, -0.9, 3.6, 0.7], "HSE06": [14.7, 16.5, 31.0, -0.9, 3.6, 0.7], "PBEsol": [14.6, 16.4, 29.6, -0.8, 3.1, 0.6]}, "relaxation_volume_Å3": {"r²SCAN": 14.7, "HSE06": 14.3, "PBEsol": 14.6}, "relaxation_volume_with_the_Fermi_level_at_the_conduction_band_Å3": {"r²SCAN": 15.1, "HSE06": 14.7, "PBEsol": 14.8}}, "hop": {"largest_moves_between_its_ends": "Na by (-1.5, -0.4, 0.6) Å and Si by (0.1, 0.1, 0.9) Å", "barrier_eV": {"r²SCAN": 2.83, "HSE06": 2.89, "PBEsol": 2.62}, "migration_dipole_eV": {"r²SCAN": [-4.6, -2.7, 20.9, -0.9, 3.6, 0.7], "HSE06": [-4.3, -2.5, 21.2, -0.9, 3.6, 0.7], "PBEsol": [-4.1, -2.4, 20.1, -0.8, 3.1, 0.6]}, "migration_volume_Å3": {"r²SCAN": 3.3, "HSE06": 3.4, "PBEsol": 3.3}, "slopes_of_the_barrier": {"meV_per_%_of_biaxial_strain": {"(0 0 1)": {"r²SCAN": 110, "HSE06": 110, "PBEsol": 108}}, "meV_per_%_of_strain_under_uniaxial_stress": {"[1 0 0]": {"r²SCAN": 55, "HSE06": 55, "PBEsol": 53}, "[1 1 0]": {"r²SCAN": 31, "HSE06": 31, "PBEsol": 30}, "[0 1 0]": {"r²SCAN": 45, "HSE06": 45, "PBEsol": 43}}}, "classical_rates_with_an_assumed_prefactor_of_1e13_per_s": {"at_400_°C": {"log10_of_hops_per_s": {"r²SCAN": -8.2, "HSE06": -8.7, "PBEsol": -6.6}, "factor_at_1_GPa_of_pressure": {"r²SCAN": 0.7, "HSE06": 0.7, "PBEsol": 0.7}, "range_of_the_methods_in_decades": 2.1}, "at_1000_°C": {"log10_of_hops_per_s": {"r²SCAN": 1.8, "HSE06": 1.5, "PBEsol": 2.6}, "factor_at_1_GPa_of_pressure": {"r²SCAN": 0.83, "HSE06": 0.83, "PBEsol": 0.83}, "range_of_the_methods_in_decades": 1.1}}}, "agreement_of_the_methods": "Each of the defect's volumes and slopes has 3 methods. Of the 9 that aren't close to zero, they agree on every sign, and their range is a median 3% of the largest size.", "series_in_r²SCAN": {"hydrostatic_pressure": {"volume_change_%": [-1.5, 0.0, 1.5], "pressure_GPa": [3.51, 0.0, -3.3], "lowest_form": {"mean_distance_from_Na_to_its_3_nearest_C_Å": [2.078, 2.087, 2.096]}, "saddle": {"mean_distance_from_Na_to_its_2_nearest_C_Å": [2.035, 2.044, 2.054]}, "barrier_eV": [2.896, 2.826, 2.756]}, "biaxial_strain_on_(0 0 1)": {"strain_%": [-2.0, -1.0, 0.0, 1.0, 2.0], "stress_GPa": [-13.58, -6.51, 0.0, 5.98, 11.45], "volume_change_per_unit_strain": 1.82, "lowest_form": {"mean_distance_from_Na_to_its_3_nearest_C_Å": [2.057, 2.072, 2.087, 2.102, 2.118]}, "saddle": {"mean_distance_from_Na_to_its_2_nearest_C_Å": [2.04, 2.044, 2.044, 2.047, 2.053]}, "barrier_eV": [2.575, 2.708, 2.826, 2.928, 3.014]}, "uniaxial_stress_along_[1 0 0]_unless_another_is_named": {"strain_%": [-1.0, 0.0, 1.0], "stress_GPa": [-5.12, 0.0, 4.86], "volume_change_per_unit_strain": 0.73, "lowest_form": {"mean_distance_from_Na_to_its_3_nearest_C_Å": [2.081, 2.087, 2.093]}, "saddle": {"direction": ["[1 0 0]", null, "[1 1 0]"], "mean_distance_from_Na_to_its_2_nearest_C_Å": [2.042, 2.044, 2.051]}, "barrier_eV": [2.767, 2.826, 2.853]}}, "run_times": ["r²SCAN relaxation and search for lower states of the perfect supercell, in the DFT code (160 atoms): 68 s on 8 vCPUs (AMD EPYC).", "r²SCAN relaxation and search for lower states, in the DFT code (161 atoms): 64 s on 8 vCPUs (AMD EPYC).", "r²SCAN relaxations and searches for lower states under strain of the perfect supercell, in the DFT code, 4 runs (160 atoms): 89 to 167 s each on 8 vCPUs (AMD EPYC).", "r²SCAN relaxations and searches for lower states under strain, in the DFT code (161 atoms): 585 s on 8 vCPUs (Intel Xeon).", "r²SCAN saddle search and search for lower states, in the DFT code (161 atoms): 264 s on 8 vCPUs (AMD EPYC).", "r²SCAN saddle searches and searches for lower states under strain, in the DFT code (161 atoms): 431 s on 8 vCPUs (AMD EPYC).", "HSE06 relaxation and search for lower states of the perfect supercell, in the DFT code (160 atoms): 23 s on one H100.", "HSE06 relaxation and search for lower states, in the DFT code (161 atoms): 24 s on one H200.", "HSE06 saddle search and search for lower states, in the DFT code (161 atoms): 20 s on one H200.", "PBEsol relaxation and search for lower states of the perfect supercell, in the DFT code (160 atoms): 33 s on 8 vCPUs (AMD EPYC).", "PBEsol relaxation and search for lower states, in the DFT code (161 atoms): 30 s on 8 vCPUs (AMD EPYC).", "PBEsol saddle search and search for lower states, in the DFT code (161 atoms): 59 s on 8 vCPUs (Intel Xeon)."]}